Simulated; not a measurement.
{"formula": "Fe3IBr7", "space_group": "P1", "property": "band gap", "method": {"name": "HSE06, without phonons or spin–orbit coupling, but for the values that name the coupling", "program": "dft", "known_error": "In our tests on 44 magnetic insulators of 3d metals, HSE06 missed the measured gap, mostly an edge of absorption, by 0.7 eV on average, and was usually too wide."}, "notes": ["Whether the gap is direct is judged in the zone of the magnetic cell, which is twice as large as the crystal's primitive cell and folds its bands.", "That is with the moments along c, and is only an estimate, since a magnet's band edges may be other states in the two methods.", "The remaining notes are on the crystal's structure and ground state.", "r²SCAN+U+rVV10 can choose the wrong magnetic order, or give one to a crystal that really has none.", "With a U, an order of the d orbitals can distort a crystal far more than it really does."], "caution": "Some of these results are doubtful; see the notes after them.", "structure": {"cell": {"a": 6.265, "b": 7.513, "c": 7.513, "alpha": 60.39, "beta": 89.85, "gamma": 89.36}, "sites": [["Fe", "1a", 0, 0, 0], ["Fe", "1a", 0.0012, 0.506, 0.4927], ["Fe", "1a", 0.0026, 0.5058, 0.9981], ["I", "1a", 0.2813, 0.3389, 0.8281], ["Br", "1a", 0.229, 0.8196, 0.3338], ["Br", "1a", 0.2298, 0.3462, 0.3232], ["Br", "1a", 0.2296, 0.822, 0.8468], ["Br", "1a", 0.7522, 0.6656, 0.1663], ["Br", "1a", 0.7764, 0.1859, 0.1505], ["Br", "1a", 0.7778, 0.188, 0.6585], ["Br", "1a", 0.7794, 0.6644, 0.6693]], "relaxed_in": "r²SCAN+U+rVV10 (U = 2.5 eV on Fe)", "starting_structure": "a calculated one from the Alexandria database"}, "values": {"band_gap_eV": 1.77, "gap_type": "direct", "least_direct_gap_eV": 1.77, "band_gap_with_spin_orbit_eV": 1.71, "sizes_of_the_largest_moments_within_atomic_spheres_μB": {"Fe": 4.03, "I": 0.23, "Br": 0.19}}, "ground_state": {"method": "r²SCAN+U+rVV10", "program": "dft", "energy_above_hull_meV_per_atom": 80, "band_gap_eV": 1.19, "band_gap_with_spin_orbit_eV": 1.13, "magnetic_order": "antiferromagnetic"}, "notes_on_the_results": {"notes": ["HSE06's state is the lower of two that were found with the d or f orbitals filled differently, by 19 meV per atom.", "The gap with spin–orbit coupling is HSE06's, less the 0.06 eV that the coupling takes from the gap in r²SCAN+U+rVV10 on this structure.", "The remaining notes are on the crystal's structure and ground state.", "The crystal's structure is within 0.1 Å of space group Cm.", "The crystal's relaxation began in space group P3m1 with 11 atoms in the primitive cell, and didn't keep that symmetry."]}, "run_times": {"this_property": ["HSE06 single point with band energies, 2 runs (22 atoms, 18 k-points, bands at 8 k-points, spin-polarised): 2.8 to 3.6 min each on 32 vCPUs (Intel Xeon).", "PBEsol+U single point, 2 runs (22 atoms, 6 k-points, spin-polarised): 28 to 35 s each on 4 vCPUs (Intel Xeon).", "PBEsol+U search for the lowest filling of the orbitals (22 atoms, 6 k-points, spin-polarised, light settings): 4.0 min on 4 vCPUs (Intel Xeon).", "Together these used 3.8 vCPU-hours."]}}